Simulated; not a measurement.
{"formula": "SrYCuTe2Se", "space_group": "Cmcm", "property": "band gap", "method": {"name": "HSE06, without phonons or spin–orbit coupling, but for the values that name the coupling", "program": "dft", "known_error": "In our tests on 80 compounds of Cu or Ag, HSE06 missed the measured gap by 0.35 eV on average, and was usually too narrow."}, "notes": ["The change that spin–orbit coupling makes to the gap is from HSE06 made self-consistent with it.", "Coordinates of k are in the reciprocal axes of the conventional cell."], "values": {"band_gap_eV": 1.3, "gap_type": "indirect", "valence_top_at": "Γ", "conduction_bottom_at": "zone-boundary point k = (0, 1, 0)", "least_direct_gap_eV": 1.69, "least_direct_gap_at": "zone-boundary point k = (0, 1, 0)", "band_gap_with_spin_orbit_eV": 1.1, "least_direct_gap_with_spin_orbit_eV": 1.57}, "structure": {"cell": {"a": 4.257, "b": 14.279, "c": 10.74}, "sites": [["Sr", "4c", 0, 0.2684, 0.25], ["Y", "4a", 0, 0, 0], ["Cu", "4c", 0, 0.5256, 0.25], ["Te", "8f", 0, 0.3551, 0.5647], ["Se", "4c", 0, 0.9302, 0.25]], "relaxed_in": "r²SCAN+rVV10", "starting_structure": "a calculated one from the Open Quantum Materials Database"}, "ground_state": {"method": "r²SCAN+rVV10", "program": "dft", "energy_above_hull_meV_per_atom": 8, "band_gap_eV": 0.88, "band_gap_with_spin_orbit_eV": 0.73, "magnetic_order": "none"}, "run_times": {"this_property": ["HSE06 single point with band energies (12 atoms, 81 k-points, bands at 5 k-points): 41 s on 16 vCPUs (AMD EPYC).", "HSE06 single point, 2 runs (12 atoms): 15 s (12 k-points) and 35 s (81 k-points) on 16 vCPUs (AMD EPYC).", "HSE06+SOC single point (12 atoms, 12 k-points): 90 s on 16 vCPUs (AMD EPYC).", "Together these used 48 vCPU-minutes."]}}